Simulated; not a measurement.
{"formula": "GaNbO4", "space_group": "Pnc2", "property": "spin–orbit splittings at the band edges", "method": {"name": "r²SCAN with spin–orbit coupling", "program": "dft", "known_error": "In our tests on 11 semiconductors with no atom heavier than tellurium, r²SCAN's split-off energies were typically 5% under the measured ones (in Carrier and Wei, arXiv:cond-mat/0403409), while its gaps are usually too narrow, and its spin splittings have had only one test against measurement (Sakano et al., arXiv:1205.3005)."}, "notes": ["The bands, and so the gap, were made self-consistent with spin–orbit coupling, with no atom moved.", "Coordinates of k are in the reciprocal axes of the conventional cell.", "The remaining notes are on the crystal's structure and ground state.", "In a wide-gap oxide of Ti, V, Nb, Ta, Mo or W, the gap in r²SCAN is typically 0 to 15% below the measured edge of absorption, by our tests."], "structure": {"cell": {"a": 4.913, "b": 4.657, "c": 5.58}, "sites": [["Ga", "2a", 0, 0, 0], ["Nb", "2b", 0.5, 0, 0.3658], ["O", "4c", 0.1809, 0.2295, 0.2783], ["O", "4c", 0.3248, 0.7241, 0.5569]], "relaxed_in": "r²SCAN", "starting_structure": "a calculated one from the Alexandria database"}, "values": {"r²SCAN_gap_without_the_coupling_eV": 3.6, "r²SCAN_gap_with_the_coupling_eV": 3.56, "valence_top_at": "near k = (0.13, 0, 0)", "conduction_bottom_at": "near k = (0.31, 0.15, 0.5)", "valence_spin_splitting_meV": 7, "conduction_spin_splitting_meV": 79}, "ground_state": {"method": "r²SCAN", "program": "dft", "energy_above_hull_meV_per_atom": 22, "magnetic_order": "none"}, "notes_on_the_results": {"notes": ["Without the coupling, neither edge is a threefold level that lies clear of the other bands, so no split-off energy is given.", "Spins at the valence edge: the band's two branches lie 6.6 meV apart. The edge lies 0.160 Å⁻¹ from Γ, where time reversal makes them meet, and 13 meV higher than the band there. That is more than the splitting, so the edge has been moved by something else, and no linear coefficient describes it.", "Spins at the conduction edge: the band's two branches lie 79 meV apart. The edge is a valley away from the k-points at which time reversal makes them meet, so it has no linear coefficient.", "The remaining notes are on the crystal's structure and ground state.", "The crystal lies 22 meV per atom above another structure of this formula, one from the Materials Project in space group C2/m."]}, "run_times": {"this_property": ["r²SCAN+SOC single point with band energies (12 atoms, 72 k-points, with a search for the band edges over many further k-points): 23 s on 16 vCPUs (AMD EPYC)."]}}